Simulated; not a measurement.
{"formula": "RbFeMo2O8", "space_group": "P-3m1", "property": "a first look at the phonon spectrum and its stability", "method": {"name": "harmonic phonons in a learned potential, starting from the crystal as relaxed in r²SCAN+U (U = 2.5 eV on Fe and 2.7 eV on Mo)", "program": "the learned potential PET-OMat", "settings": {"potential": "PET-OMat"}, "run_in": "PET-OMat", "by_quantity": ["highest phonon at Γ without LO–TO splitting: PET-OMat, harmonic, on a structure that the potential relaxed and DFT didn't"], "in_general": "The potential, and not DFT, relaxes the crystal. Force constants come from moving each atom in a supercell. A potential has no electric fields or spins, so the LO–TO splitting is missing. In PET-MAD, 14 of 217 non-magnetic crystals known at room temperature have imaginary modes, and nine in ten of the stable ones' entropies lie within 8% of measured ones (CRC Handbook; Robie and Hemingway, 1995). The potential gives the forces, and no DFT is run. Our own scripts relax the crystal, and find the force constants and frequencies at the calculated wavevectors. phonopy interpolates, and the scripts sum over its modes.", "caveats": ["Dispersion: every mode's frequency in cm⁻¹ along three lines from Γ, in the reciprocal axes of the conventional cell, up to the wave that doubles the primitive cell. A point with * is interpolated. A mode with * that lies below the lowest calculated one may be the interpolation's own error."]}, "notes": ["Dispersion: every mode's frequency in cm⁻¹ along three lines from Γ, in the reciprocal axes of the conventional cell, up to the wave that doubles the primitive cell. A point with * is interpolated. A mode with * that lies below the lowest calculated one may be the interpolation's own error."], "caution": "Some of these results are doubtful; see the notes after them.", "structure": {"cell": {"a": 5.708, "c": 7.472}, "sites": [["Rb", "1a", 0, 0, 0], ["Fe", "1b", 0, 0, 0.5], ["Mo", "2d", "1/3", "2/3", 0.2673], ["O", "2d", "1/3", "2/3", 0.0368], ["O", "6i", 0.1623, 0.8377, 0.3413]], "relaxed_in": "r²SCAN+U (U = 2.5 eV on Fe and 2.7 eV on Mo)", "starting_structure": "a calculated one from the Materials Project"}, "values": {"has_no_imaginary_phonon_by_a_learned_potential": false, "lowest_optical_phonon_at_Γ_(negative_if_imaginary)_by_a_learned_potential_in_cm⁻¹": 26, "highest_phonon_at_Γ_without_the_LO_shift_by_a_learned_potential_in_cm⁻¹": 905, "lowest_phonon_among_the_waves_that_double_the_cell_(negative_if_imaginary)_by_a_learned_potential_in_cm⁻¹": -22, "most_imaginary_phonon_(negative_or_0_if_there_is_none)_by_a_learned_potential_in_cm⁻¹": -22, "top_of_the_phonon_spectrum_by_a_learned_potential_in_cm⁻¹": 927, "mean_phonon_frequency_by_a_learned_potential_in_cm⁻¹": null, "ratio_of_the_lowest_phonon_gap's_upper_edge_to_its_lower_(1_if_there_is_no_gap)_by_a_learned_potential": null, "zero-point_energy_by_a_learned_potential_in_meV_per_atom": null, "vibrational_entropy_at_298_K_by_a_learned_potential_in_J/(K·mol_of_atoms)": null, "harmonic_heat_capacity_at_298_K_by_a_learned_potential_in_J/(K·mol_of_atoms)": null}, "notes_on_the_results": {"notes": ["Harmonic phonons in the learned potential PET-OMat, which learned PBE, from moving each atom in a supercell at least 11 Å across. The potential itself relaxed the crystal, to 18.06 Å³ per atom, and every value here is for that structure, which DFT didn't relax. The potential has no electric fields, so a polar insulator's LO–TO splitting is missing, and the top of its spectrum may be too low. PET-OMat learned the oxides and fluorides of Fe and Mo with a Hubbard U. PET-OMat takes no spins as input, and learned mostly from parallel ones.", "Stability: there are imaginary modes at 2 of the 4 wavevectors that were calculated. The lowest mode is 22i cm⁻¹ at A. It has 73% of its kinetic energy on O, 15% on Mo and 12% on Rb. O moves furthest. So in this potential the crystal would distort at 0 K. A potential can invent such a mode, and only DFT can settle it.", "At Γ the optical modes are at 26, 28 (×2), 54 (×2), 79, 136 (×2), 141, 153 (×2), 165, 258, 271 (×2), 318 (×2), 334 (×2), 344 (×2), 354, 368 (×2), 390, 719 (×2), 766 (×2), 818, 874, 894 and 905 cm⁻¹. The whole spectrum's top is 927 cm⁻¹.", "On the zone's boundary, where a wave doubles the cell, the lowest mode at each point is 22i cm⁻¹ at A, 14i cm⁻¹ at L and 8 cm⁻¹ at M.", "The following don't count as values, since they need every mode to be real. With every imaginary mode, which is 0.5% of all, taken as a real one of the same size, the sums over the zone give a mean frequency of 344 cm⁻¹, a zero-point energy of 63.9 meV per atom, and at 298 K an entropy of 26.0 and a heat capacity of 19.2 J/(K·mol of atoms). The lowest gap in the spectrum runs from 227 to 252 cm⁻¹.", "Along (ζ, 0, 0), ζ = 0: 0 (×3), 26, 28 (×2), 54 (×2), 79, 136 (×2), 141, 153 (×2), 165, 258, 271 (×2), 318 (×2), 334 (×2), 344 (×2), 354, 368 (×2), 390, 719 (×2), 766 (×2), 818, 874, 894, 905; ζ = 1/24*: 3i, 2, 14, 28, 33, 34, 54, 54, 79, 135, 135, 141, 153, 154, 166, 258, 271, 272, 318, 318, 334, 334, 344, 344, 353, 368, 368, 389, 719, 720, 766, 768, 818, 874, 894, 905; ζ = 1/4*: 9, 20, 42, 50, 63, 74, 88, 97, 105, 123, 134, 142, 167, 175, 192, 257, 266, 274, 299, 302, 327, 336, 338, 348, 354, 370, 371, 380, 720, 747, 767, 813, 822, 868, 896, 907; ζ = 1/2: 8, 21, 43, 51, 70, 76, 109, 110, 114, 150, 154, 166, 191, 200, 223, 253, 259, 264, 268, 274, 315, 322, 332, 351, 369, 373, 374, 382, 721, 766, 786, 819, 845, 876, 898, 901.", "Along (ζ, ζ, 0), ζ = 0: as above; ζ = 1/3*: 30i, 50 (×2), 69, 107 (×2), 112 (×2), 136, 139 (×2), 147, 193, 202 (×2), 252, 263 (×2), 276, 305, 306 (×2), 342 (×2), 372, 372, 372 (×2), 752 (×2), 789, 832 (×2), 888 (×2), 899; ζ = 1/2: 8, 21, 43, 51, 70, 76, 109, 110, 114, 150, 154, 166, 191, 200, 223, 253, 259, 264, 268, 274, 315, 322, 332, 351, 369, 373, 374, 382, 721, 766, 786, 819, 845, 876, 898, 901.", "Along (0, 0, ζ), ζ = 0: as above; ζ = 1/4*: 8 (×2), 21 (×2), 24, 26, 55 (×2), 79, 126 (×2), 143, 164 (×2), 165, 257, 272 (×2), 318 (×2), 328 (×2), 343 (×2), 353, 371 (×2), 405, 719 (×2), 766 (×2), 842, 876, 889, 921; ζ = 1/2: 22i (×2), 26, 33 (×2), 34, 53 (×2), 79, 121 (×2), 145, 165, 172 (×2), 256, 274 (×2), 318 (×2), 322 (×2), 343 (×2), 354, 374 (×2), 417, 719 (×2), 766 (×2), 872, 877, 889, 927."], "on_the_method": {"caveats": ["Stability: there are imaginary modes at 2 of the 4 wavevectors that were calculated.", "The following don't count as values, since they need every mode to be real. With every imaginary mode, which is 0.5% of all, taken as a real one of the same size, the sums over the zone give a mean frequency of 344 cm⁻¹, a zero-point energy of 63.9 meV per atom, and at 298 K an entropy of 26.0 and a heat capacity of 19.2 J/(K·mol of atoms)."]}}, "run_times": {"this_calculation": ["The learned potential PET-OMat, relaxation, and finite-displacement phonons in a supercell (96 atoms, 72 displacements): 23 s on 4 vCPUs (Intel Xeon).", "phonopy, phonon spectrum and thermal properties from given force constants (12 atoms): 2 s on 4 vCPUs (Intel Xeon).", "phonopy, phonon dispersion from given force constants (12 atoms): 1 s on 4 vCPUs (Intel Xeon).", "Together these used 1.7 vCPU-minutes."]}}